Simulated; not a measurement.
{"material": "amorphous As₂₇S₇₃", "nominal_atomic_percent": {"As": 27.0, "S": 73.0}, "how_its_cells_were_made": "A learned potential (a NEP) cooled 6 melts of about 100 atoms (starting temperature 1200 K) at 0.7 K/ps, under 0.3 GPa, and another, PET-MAD, annealed them. VASP, in r²SCAN+rVV10 without spin, then relaxed each glass's atoms and volume at 0 K. The melts were cooled under a load, which was chosen to bring six trial glasses near their measured densities. So fast a quench leaves more disorder than a real glass has, and the composition may really crystallise or unmix.", "cell": "Number 5 of 6. One cell's values scatter about the glass's.", "atoms_in_the_cell": {"As": 26, "S": 71}, "structure": {"method": "A learned potential's quench, last relaxed in r²SCAN+rVV10 by our DFT code.", "cubic_cell_side_angstrom": 13.714, "positions_angstrom": {"As": [[6.22, 3.36, 6.83], [5.76, 1.05, 13.19], [13.68, 0.82, 8.31], [12.61, 4.6, 3.98], [4.23, 0.9, 5.39], [0.77, 7.56, 12.98], [7.98, 2.95, 9.37], [10.88, 6.38, 12.45], [8.02, 12.0, 6.8], [13.11, 7.73, 6.91], [1.7, 6.92, 9.31], [2.92, 11.36, 8.52], [6.39, 1.47, 2.58], [12.22, 8.76, 10.2], [4.95, 7.29, 2.19], [10.43, 6.5, 2.16], [2.76, 11.65, 1.23], [11.21, 4.37, 9.63], [1.84, 5.7, 2.34], [6.32, 7.04, 12.55], [9.14, 5.02, 5.07], [2.42, 7.09, 5.62], [9.05, 10.6, 9.3], [6.72, 7.46, 5.31], [4.5, 8.61, 10.49], [2.84, 0.67, 2.51]], "S": [[12.48, 10.49, 13.46], [8.0, 9.24, 4.57], [5.07, 12.03, 1.1], [11.3, 7.82, 8.37], [2.87, 7.37, 1.31], [4.17, 6.83, 7.18], [4.16, 13.24, 8.5], [12.8, 8.55, 0.46], [10.41, 8.41, 11.55], [2.82, 9.01, 4.41], [0.03, 6.55, 3.48], [12.99, 2.57, 6.94], [2.0, 13.67, 0.52], [11.27, 5.85, 5.35], [13.03, 1.34, 2.83], [1.56, 3.93, 11.67], [8.3, 6.43, 6.62], [2.56, 12.32, 3.4], [4.12, 4.18, 13.68], [11.53, 9.18, 4.26], [2.46, 2.94, 10.06], [10.66, 11.56, 2.15], [9.2, 6.38, 0.26], [12.61, 11.77, 1.31], [0.42, 2.42, 12.52], [6.12, 4.41, 0.87], [5.82, 8.54, 0.5], [5.44, 1.78, 11.08], [1.54, 11.82, 6.75], [2.91, 3.6, 1.35], [11.69, 12.38, 9.83], [13.41, 6.87, 10.91], [1.69, 12.0, 10.33], [12.13, 2.78, 12.38], [7.04, 10.98, 4.98], [1.14, 5.31, 8.08], [9.69, 12.74, 9.97], [4.05, 2.56, 6.89], [4.3, 6.61, 11.51], [11.21, 4.34, 2.23], [7.35, 1.58, 7.69], [0.93, 8.8, 8.19], [9.61, 5.09, 11.06], [9.75, 3.68, 8.08], [1.37, 0.1, 6.57], [1.18, 2.01, 3.4], [4.96, 12.83, 6.67], [3.54, 9.89, 12.17], [0.31, 5.65, 0.24], [8.79, 2.26, 0.56], [10.84, 11.15, 4.11], [5.35, 12.56, 12.85], [13.15, 9.57, 5.51], [6.97, 11.19, 8.7], [8.07, 0.88, 12.95], [11.42, 2.23, 10.53], [6.68, 8.76, 11.1], [4.71, 9.1, 3.65], [6.27, 4.38, 8.87], [1.7, 10.18, 11.33], [5.52, 8.37, 7.03], [8.45, 6.21, 3.22], [3.27, 5.53, 4.24], [9.72, 10.54, 7.14], [6.45, 1.06, 4.78], [12.21, 0.43, 4.48], [3.4, 1.34, 10.91], [5.98, 3.74, 2.76], [12.19, 12.9, 7.88], [11.46, 1.85, 5.76], [8.67, 1.42, 2.45]]}}, "density": {"method": "The volume that VASP's r²SCAN+rVV10 gave after the learned potential's quench.", "known_error": "It was about 4% under the measured density in 32 chalcogenide glasses and films.", "g_per_cm3": 2.72}, "thermal_conductivity": {"method": "Calculated by the harmonic theory of Allen and Feldman, in r²SCAN+rVV10 without spin, by our plane-wave PAW DFT code. That relaxed the cell's atoms again at its volume, to 0.003 eV/Å, and found its force constants by perturbation theory, at 300 eV and Γ. They were interpolated to 4×4×4 wavevectors. The long-ranged forces of the Born charges are left out in this cell, where the filled and empty levels at that k-point, which may be a defect's, lie within 0.5 eV, and the levels there are smeared by 0.05 eV. A mode's diffusivity sums its couplings to the others by the heat flux, and we gave that sum's delta function a Gaussian's standard deviation of 0.6 meV, which is four spacings of the lower half of the modes. The modes have Bose–Einstein statistics, and the structure is frozen at every temperature. Anharmonicity, the long free paths of sound waves, any electrons' heat and a film's interfaces are left out.", "known_error": "It usually reads low, and it failed its check on changes. For about 35 chalcogenide glasses and films at room temperature, it gave a median of about 0.75 of the measured value, and 0.6 to 1.15 for eight in ten. Most bulk selenides read about 0.7, as did Ge₂Sb₂Te₅, the best-measured film, while one laboratory's films and two Te-rich glasses mostly read high. It followed the changes among bulk Ge–Ga–Se glasses, but among like tellurides it did worse than assuming none. Other temperatures are unchecked, and many such glasses soften or crystallise below 600 K.", "at_300_k_w_per_m_k": 0.163, "along_x_y_and_z_at_300_k_w_per_m_k": [0.164, 0.129, 0.194], "by_temperature_w_per_m_k": {"100 K": 0.14, "150 K": 0.152, "200 K": 0.158, "250 K": 0.161, "300 K": 0.163, "400 K": 0.164, "500 K": 0.165, "600 K": 0.166}}, "run_times": ["r²SCAN+rVV10 relaxation, perturbation theory and Allen–Feldman sums in our DFT code (97 atoms): 481 s on 16 vCPUs (AMD EPYC)."]}